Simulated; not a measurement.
{"property": "capture of carriers at a defect's level", "host": "Hf₀.₅Zr₀.₅O₂ in hafnia's polar orthorhombic form, with Hf and Zr in alternate (001) planes", "formula": "HfZrO4", "space_group": "Pc", "defect": "Si on a site of Hf next to an interstitial H", "symbol": "Si_Hf–H_i", "level": "(0/-1)", "series": ["Capture at the levels of Si_Hf–H_i in Hf₀.₅Zr₀.₅O₂ in hafnia's polar orthorhombic form, with Hf and Zr in alternate (001) planes", "Capture at the (0/-1) level of Si_Hf in Hf₀.₅Zr₀.₅O₂ in hafnia's polar orthorhombic form, with Hf and Zr in alternate (001) planes, alone and with a neighbouring defect", "Capture at the (0/-1) level of H_i in Hf₀.₅Zr₀.₅O₂ in hafnia's polar orthorhombic form, with Hf and Zr in alternate (001) planes, alone and with a neighbouring defect"], "method": "Every value is calculated by DFT, and not measured, in our plane-wave PAW DFT code. Each is under its method's name: the screened hybrid HSE06; DD-r²SCAN, which is r²SCAN with a share of 1/ε∞ = 0.205 of unscreened exact exchange; the middle-range hybrid HISS; or plain r²SCAN, whose gap is too narrow. The cell has 144 sites, on r²SCAN's lattice, with one mean-value k-point and smooth cutoffs centred on 510 eV (HSE06 and HISS) and 540 eV (DD-r²SCAN and r²SCAN). Each charge's start came from a search of many sites, shapes and spins in r²SCAN and HSE06, on an earlier build. HSE06 relaxed those starts. To find two states that a downhill path joins, one charge's structure is then given the other charge and relaxed. Each method relaxed both states at those spins, and followed each along the line through the minima, with closed shells kept unpolarised. Lower electronic states were searched for at both minima's structures, and not at the other points. The points take a looser SCF tolerance than the default, which moved a test's energy by under 0.2 meV. Where the carrier leaves its orbital on the defect, the difference of the two curves is extended as a straight line. Levels have Kumagai and Oba's correction (Phys. Rev. B 89, 195205), and count from that method's own band edges. The ions beyond the cell are added, as a second vibration that a point charge displaces, to the relaxation energies, Huang–Rhys factors, light, barriers and cross-sections. Cross-sections follow Alkauskas, Yan and Van de Walle (Phys. Rev. B 90, 075202), on each method's anharmonic curves. All take HSE06's electron–phonon coupling with the bands within 26 meV of the edge, uncorrected for the cell's charge, and a point charge's Sommerfeld factor at HSE06's harmonic mean mass. That analysis is by our own code. There is no spin–orbit coupling, dispersion term, vibrational entropy or narrowing of the gap by vibrations.", "lab_check": {"result": "This kind missed most of the marks that were set before it was compared with measurements. Only its levels passed. The figures are HSE06's, mostly for Si, Ge and GaN, and no gate oxide or silicon nitride was checked.", "levels": "Passed in HSE06 and DD-r²SCAN, and missed in the other two. 55 of 57 were found, and missed by 0.13 eV on average (10% of the gap), and by up to 0.67. DD-r²SCAN's missed by 0.13, HISS's by 0.18 and r²SCAN's by 0.28. Differences within a host missed by 0.14 eV, which is 90% of their mean size, though those over 0.2 eV had the right sign in 93% of pairs. The only three in oxides (Ga₂O₃ and ZnO) were all about 0.4 eV too shallow (34 to 71% of their depth). HSE06's gaps of GaN and AlN are 8% too narrow, and the other hybrids' 5 to 16% too wide. Oxides' gaps may be further off.", "relaxation_energies": "Missed. 20 were too large by 0.17 eV on average (53% of the measured mean), as an offset and not a factor, and the other hybrids' were larger still. In GaN about 0.07 eV of that comes from how the measured ones are defined. Changes within a host were good to 28%, and those over 0.1 eV had the right sign in 96% of pairs. Ten phonon energies were 37% too low, largely as they leave out the ions beyond the cell.", "light": "Missed. All 16 energies were too low, by 0.45 eV on average (17%; DD-r²SCAN's missed by 12% and HISS's by 11%) and by up to 1.3 in ZnO, though changes over 0.2 eV within a host all had the right sign. Ten widths in GaN were within 11% on average, but their order was unreliable.", "cross_sections": "Missed badly. 30 of 44 got a value. The 16 that release under three times their relaxation energy were off by a median factor of 10, and by up to 10⁵. The other 14 were off by a median factor of about 6,000, and by up to 10¹⁰ or more, nearly all too low, as were all 7 at attractive centres.", "barriers": "Missed. The cross-sections' own had a value for only 11, which missed by 0.02 eV on average, or as much as their size. Of the 16 classical barriers on the curves, 8 were under 0.1 eV, and the rest were 0.12 to 2.3 eV. So a high barrier or a small cross-section here doesn't show that the real capture is slow."}, "known_error": "A random sample, of 69 levels of 25 defects, was repeated in HSE06 in a cell about twice as large, at one k-point. In gaps over 2 eV the levels moved by 0.3% of the gap on average, the relaxation energies by 1.5% of their mean and the barriers by 5% of theirs. In narrower gaps those were 1.3%, 7% and 27%, the last mostly in a few cases. Cross-sections typically moved under twofold, but at worst by over 10⁵ (in Ge). By the later, fuller set of those repeats, about one in nine distances between the minima, and one in seven Huang–Rhys factors, moved by 10% or more. Searching 26 crossings in all coordinates changed their barriers by about 20% of their mean, and lowered 5 by over 0.1 eV. In a small cell, VASP's HSE06 repeated 172 sums of the two relaxation energies to 0.3% of their mean in the wider gaps, and to 0.5% in the narrower. In one more it ended in another electronic state, and was 55% higher. A barrier that rests on an extended curve is rough. Searching 61 defects again, with three times the random moves, found a lower state at 7 of their 183 stable charges (4%).", "definitions": "Q is the mass-weighted distance along the straight line from the higher charge's minimum (x = 0) to the lower's (x = 1). A charge's relaxation energy is its energy at the other's structure above its own minimum. Its phonon energy is from the cell's curvature along Q about that minimum, and its Huang–Rhys factor counts the phonons in its relaxation. A barrier on the curves is the least classical energy at which the two states meet, with the carrier at its band's edge. Tunnelling or a crossing off the line can make a real activation energy far lower, and a repulsive centre's field adds to it. Marcus's is (released − λ)²/4λ, for the mean relaxation energy λ, where the two are within twofold. A capture is inverted if it releases more than the final charge's relaxation energy. Light's energies are vertical ones, between the level and that band's edge. They're given where they lie in the gap and both charges keep the carrier on the defect, and don't show that it glows. A width is at half height, for a Gaussian. It takes one vibration along the line for all those in the cell, and so is narrower than they would give wherever soft and stiff ones both take part. A cross-section is for direct capture by many phonons alone, into one final structure, and is the coefficient over √(3kT/m), with the density-of-states mass. It leaves out capture through excited or hydrogen-like states, other vibrations, Auger capture and light, so a real one can be far larger. The carrier is taken to be in its band, though many oxides trap holes by themselves. A host's atom between the sites, with an empty site beside it, has sometimes just swung aside by about 1 Å, with its bonds whole. A small v is a vacancy.", "notes_with_values_in_HSE06_unless_they_name_another_method": ["In this host HSE06 traps a hole with no defect, about 0.35 eV from its band's edge. So a defect binds one only by as much as its level is deeper than that.", "Some of these results are doubtful; see the notes after them."], "band_gap_eV": {"HSE06": 5.62, "DD-r²SCAN": 6.33, "HISS": 6.49, "r²SCAN": 4.47}, "level_above_valence_band_eV": {"HSE06": 2.38, "DD-r²SCAN": 2.76, "HISS": 2.95, "r²SCAN": 1.62}, "distance_between_the_minima_u½Å": {"HSE06": 2.85, "DD-r²SCAN": 2.83, "HISS": 2.82, "r²SCAN": 2.83}, "longest_move_of_an_atom_Å": {"HSE06": 1.09, "DD-r²SCAN": 1.09, "HISS": 1.09, "r²SCAN": 1.09}, "part_of_each_relaxation_energy_from_ions_beyond_the_cell_eV": 0.29, "states": [{"charge": 0, "net_spin_μB": 1, "structure_in_HSE06": "One H lies between the sites, with 1 O at 1.00 Å. One Si lies 0.81 Å from a 7-fold site of Hf, with 3 O at 1.63 to 1.66 Å and 1 H at 1.90 Å. Those two atoms are 1.90 Å apart.", "relaxation_is_a_rough_one_from_an_extended_curve_in": "r²SCAN", "relaxation_energy_eV": {"HSE06": 2.14, "DD-r²SCAN": 2.24, "HISS": 2.53, "r²SCAN": 1.7}, "phonon_energy_meV": {"HSE06": 162, "DD-r²SCAN": 168, "HISS": 177, "r²SCAN": 153}, "Huang_Rhys_factor": {"HSE06": 15.0, "DD-r²SCAN": 15.0, "HISS": 16.0, "r²SCAN": 13.0}}, {"charge": -1, "net_spin_μB": 0, "structure_in_HSE06": "One H lies between the sites, with 1 Si at 1.40 Å and 6 O at 2.10 to 2.51 Å. One Si lies 0.77 Å from a 7-fold site of Hf, with 1 H at 1.40 Å and 3 O at 1.64 to 1.66 Å. Those two atoms are 1.40 Å apart.", "relaxation_energy_eV": {"HSE06": 2.8, "DD-r²SCAN": 3.01, "HISS": 3.15, "r²SCAN": 2.71}, "phonon_energy_meV": {"HSE06": 56, "DD-r²SCAN": 59, "HISS": 60, "r²SCAN": 56}, "Huang_Rhys_factor": {"HSE06": 48.0, "DD-r²SCAN": 50.0, "HISS": 51.0, "r²SCAN": 47.0}}], "electron_capture": {"reaction": "Si_Hf–H_i(0) + e⁻ → Si_Hf–H_i(-1)", "centre": "neutral", "energy_released_eV": {"HSE06": 3.24, "DD-r²SCAN": 3.57, "HISS": 3.55, "r²SCAN": 2.85}, "barrier_on_the_curves_eV": {"HISS": 0.08, "r²SCAN": 0.01}, "Marcus's_barrier_eV": {"HSE06": 0.06, "DD-r²SCAN": 0.09, "HISS": 0.04, "r²SCAN": 0.05}, "emitted_light_eV": {"HSE06": 0.43, "DD-r²SCAN": 0.56, "HISS": 0.39, "r²SCAN": 0.14}, "absorbed_light_that_frees_the_carrier_eV": {"HSE06": 5.37, "DD-r²SCAN": 5.81, "HISS": 6.08}, "direct_multiphonon_cross_section_at_300_K_cm²": {"HSE06": 1.2e-15, "DD-r²SCAN": 5.2e-16, "HISS": 1.5e-15, "r²SCAN": 4.3e-15}, "its_range_among_the_hybrids_in_decades": 0.5, "in_HSE06": {"coupling_eV_per_u½Å": 0.015, "coupling_taken_at": "Si_Hf–H_i(-1)", "Sommerfeld_factor_at_300_K": 1.0, "coefficient_at_300_K_cm³_per_s": 1e-08, "cross_section_cm²": {"150 K": 1.6e-15, "450 K": 1e-15}, "its_activation_energy_near_300_K_eV": -0.01}}, "hole_capture": {"reaction": "Si_Hf–H_i(-1) + h⁺ → Si_Hf–H_i(0)", "centre": "attractive", "energy_released_eV": {"HSE06": 2.38, "DD-r²SCAN": 2.76, "HISS": 2.95, "r²SCAN": 1.62}, "barrier_rests_on_an_extended_curve_in": "HISS and r²SCAN", "barrier_on_the_curves_eV": {"HSE06": 0.04, "DD-r²SCAN": "not found, as the level stops moving", "HISS": 0.06, "r²SCAN": 0.0}, "Marcus's_barrier_eV": {"HSE06": 0.0, "DD-r²SCAN": 0.0, "HISS": 0.0, "r²SCAN": 0.04}, "emitted_light_eV": {"HSE06": 0.25, "DD-r²SCAN": 0.52, "HISS": 0.41}, "absorbed_light_that_frees_the_carrier_eV": {"HSE06": 5.19, "DD-r²SCAN": 5.77, "HISS": 6.1, "r²SCAN": 4.33}, "doubts_on_the_cross_section": "A value over 1.7e-14 cm² passes what s-wave scattering allows at 300 K, so it only shows that the capture is very fast.", "direct_multiphonon_cross_section_at_300_K_cm²": {"HSE06": 8.5e-14, "HISS": 4.2e-14, "r²SCAN": 2.8e-13}, "its_range_among_the_hybrids_in_decades": 0.3, "in_HSE06": {"coupling_eV_per_u½Å": 0.03, "coupling_taken_at": "Si_Hf–H_i(0)", "Sommerfeld_factor_at_300_K": 9.0, "coefficient_at_300_K_cm³_per_s": 6.3e-07, "cross_section_cm²": {"150 K": 1.6e-13, "450 K": 6.3e-14}, "its_activation_energy_near_300_K_eV": -0.02}}, "agreement_between_methods": {"the_level_lies": {"in the gap's lower half": "HSE06, DD-r²SCAN, HISS and r²SCAN"}, "the_lower_barrier_on_the_curves_is": {"the hole's": "HSE06", "neither, within 0.05 eV or both too high": "HISS and r²SCAN"}, "the_electron's_capture_is": {"inverted": "HSE06, DD-r²SCAN, HISS and r²SCAN"}, "the_hole's_capture_is": {"inverted": "HSE06, DD-r²SCAN and HISS", "not inverted": "r²SCAN"}, "range_of_λ_among_the_hybrids_as_percent_of_its_mean": 14}, "atoms_in_HSE06": {"orbital_that_takes_the_carrier": "By Löwdin's projections at x = 0.5 and one k-point, which can make like atoms differ, it has 30% on O1 (mostly p), 21% on Si1 (mostly p) and 15% on H1 (mostly s), and 1% on the half of the atoms that is furthest from the defect.", "bonds_and_near_distances_that_change_most_Å_from_0_to_-1": ["O1–H1 0.998 → 2.167", "H1–Si1 1.897 → 1.405", "Zr2–O1 2.289 → 2.092", "Zr1–O1 2.171 → 2.065", "Hf1–O1 2.222 → 2.140", "Zr2–O9 2.125 → 2.203"], "columns": "atom | place at x = 0, in Å from the defect's middle | move to x = 1, in Å | moments at x = 0 and 1, in μB | Bader charges likewise", "nearest_atoms": ["Si1 | 0.59 0.69 -0.27 | -0.06 -0.02 0.03 | 0.45 0.00 | 2.58 3.16", "H1 | -0.59 -0.69 0.27 | 0.71 0.05 -0.82 | 0.09 0.00 | 0.50 -0.67", "O1 | -1.17 -1.12 0.96 | -0.10 0.01 0.08 | 0.09 0.00 | -1.30 -1.32", "O2 | -0.48 1.71 -0.96 | -0.01 0.04 0.05 | 0.07 0.00 | -1.56 -1.56", "O3 | 2.02 1.00 -1.01 | -0.03 -0.01 0.02 | 0.04 0.00 | -1.56 -1.56", "O4 | 0.84 1.06 1.33 | -0.04 -0.04 0.02 | 0.06 0.00 | -1.55 -1.56", "O5 | -1.47 -1.23 -1.66 | -0.03 -0.04 -0.07 | 0.02 0.00 | -1.33 -1.32", "O6 | 1.59 -1.47 1.04 | 0.04 -0.03 0.00 | 0.03 0.00 | -1.34 -1.34", "Hf1 | -2.40 -2.45 -0.32 | 0.05 0.06 0.03 | 0.01 0.00 | 2.78 2.78", "Zr1 | 0.00 -2.44 2.23 | -0.06 0.08 -0.06 | 0.01 0.00 | 2.75 2.73", "O7 | 1.49 -1.54 -1.68 | 0.10 -0.13 -0.08 | 0.03 0.00 | -1.36 -1.35", "Zr2 | -2.71 -0.03 2.24 | 0.04 -0.06 -0.05 | 0.01 0.00 | 2.75 2.73", "O8 | -1.81 -3.42 1.51 | 0.02 -0.07 -0.04 | 0.01 0.00 | -1.36 -1.36", "O9 | -3.26 0.97 4.04 | 0.01 -0.01 0.01 | 0.00 0.00 | -1.38 -1.38"]}, "curves_in_HSE06": {"columns": "x | Q in u½Å | the cell's energy in eV above its own minimum, of Si_Hf–H_i(0) | of Si_Hf–H_i(-1). Brackets mark a point that the curve leaves out, as one charge's electrons are changing their state there or before it, and a dash one that wasn't obtained.", "points": ["-0.25 | -0.71 | 2.659 | 5.827", "-0.20 | -0.57 | 1.446 | 4.532", "-0.14 | -0.41 | 0.619 | 3.588", "-0.11 | -0.32 | 0.344 | 3.235", "0.00 | 0.00 | 0.000 | 2.517", "0.10 | 0.29 | 0.137 | 2.195", "0.20 | 0.57 | 0.388 | 1.906", "0.30 | 0.86 | 0.629 | 1.574", "0.40 | 1.14 | 0.829 | 1.211", "0.50 | 1.43 | 1.002 | 0.856", "0.60 | 1.71 | 1.166 | 0.545", "0.70 | 2.00 | 1.334 | 0.300", "0.80 | 2.28 | 1.509 | 0.129", "0.90 | 2.57 | 1.685 | 0.031", "1.00 | 2.85 | 1.850 | 0.000", "1.21 | 3.45 | 2.123 | 0.127", "1.46 | 4.15 | 2.473 | 0.615", "1.68 | 4.79 | (2.952) | 1.429", "1.90 | 5.41 | (3.631) | 2.591"]}, "host_crystal": {"primitive_cell_Å": ["0.0000 5.0511 0.0000", "-0.0077 0.0000 5.0781", "5.2654 0.0000 -0.0080"], "supercell_matrix": [[-2, 1, -1], [1, -2, -1], [-1, -2, 1]], "nearest_image_Å": 12.5, "means_over_directions_in_r²SCAN": {"optical_permittivity": 4.88, "static_permittivity": 23.6, "mean_longitudinal_optical_phonon_meV": 83}, "masses_of_one_band_and_valley_in_HSE06": {"electron": {"density_of_states": 1.8, "harmonic_mean": 1.8}, "hole": {"density_of_states": 2.5, "harmonic_mean": 1.7}}}, "notes_on_the_results": {"notes_with_values_in_HSE06_unless_they_name_another_method": ["Si_Hf–H_i(0) is never the lowest charge (a negative U), by at least 1.24 eV: +1 and -1 are equal at 3.62 eV from the valence band's edge.", "In HSE06 the carrier moves to other atoms on the way to the valence band, and the curves follow it. Its first orbital might give a lower barrier.", "In HSE06, DD-r²SCAN, HISS and r²SCAN an atom moves by over 0.6 Å, so one straight vibration describes the change only roughly.", "In DD-r²SCAN the level stops moving along the line before it reaches the valence band. An excited state, which an extended curve may follow, or other motions could still take it there, so this doesn't show that holes are captured slowly.", "In DD-r²SCAN the carrier moves to other atoms on the way to the valence band, and the curves follow it. Its first orbital might still reach the band."]}, "run_times": ["HSE06 relaxation and search for lower electronic states in our DFT code, 3 runs (145 atoms): 32 to 39 s each on one H100.", "HSE06 in our DFT code: both charges' relaxations, the points of both curves, and the searches for lower electronic states (145 atoms): 364 s on one H100.", "HSE06 relaxation of the perfect supercell, and band edges in the primitive cell, in our DFT code (144 atoms): 24 s on one H200.", "HSE06 electron–phonon couplings with the band edges in our DFT code (145 atoms): 175 s on one H100.", "DD-r²SCAN in our DFT code: both charges' relaxations, the points of both curves, and the searches for lower electronic states (145 atoms): 323 s on one H100.", "DD-r²SCAN relaxation of the perfect supercell, and band edges in the primitive cell, in our DFT code (144 atoms): 24 s on one H200.", "HISS in our DFT code: both charges' relaxations, the points of both curves, and the searches for lower electronic states (145 atoms): 355 s on one H100.", "HISS relaxation of the perfect supercell, and band edges in the primitive cell, in our DFT code (144 atoms): 34 s on one H200.", "r²SCAN in our DFT code: both charges' relaxations, the points of both curves, and the searches for lower electronic states (145 atoms): 1,467 s on 32 vCPUs (AMD EPYC 9755).", "r²SCAN relaxation of the perfect supercell, and band edges in the primitive cell, in our DFT code (144 atoms): 17 s on 32 vCPUs (AMD EPYC)."]}